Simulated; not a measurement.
{"formula": "Pr2Ni3Ge5", "space_group": "Ibam", "property": "optical response and colour of a metal", "method": {"name": "r²SCAN", "program": "our DFT code", "known_error": "In our tests on 21 metals, its reflectance near 633 nm missed the measured one by 4 percentage points in the median, but by 19 to 28 in copper, TiN and AuAl₂, and in an earlier test by 38 in VN."}, "notes": ["The spectrum is that of independent particles, without local fields or spin–orbit coupling. The free electrons' damping isn't calculated, but taken as 0.1 eV. The transitions between bands are smeared by 0.1 eV, and their lifetimes, which would smooth peaks and dips, are left out.", "A reflectance is a flat surface's at normal incidence, and the colour is that of its mirror reflection in daylight. They and ε are means over polarisations. The film is free-standing and has that mean ε, and the sunlight is AM1.5G. The sphere is far smaller than the wavelength, and a value for a range is a mean over photon energy.", "The 4f electrons of Pr are held in the core, so every transition from or to them is missing.", "The lowest plasmon is taken as the first energy at which ε₁ rises through zero with an ε₂ under 2, or under 5 if that zero is sharp. The strongest peak of energy loss can lie far higher. Over 8 eV ε₁ often grazes zero, so the plasmon can be many eV wide, and another zero could have counted. Its energy hasn't been tested against measurement.", "The remaining notes are on the crystal's structure and ground state.", "Pr is calculated as trivalent, with its 4f electrons held in the core, so their moment and levels are left out. Its PAW file is pslibrary's, regenerated with an added f projector that was set by agreement with VASP."], "values": {"unscreened_plasma_energy_of_free_electrons_eV": 3.32, "least_unscreened_plasma_energy_over_polarisations_eV": 2.53, "polarisation_of_plasmon_and_onset": "along b", "lowest_plasmon_eV": 16.13, "interband_onset_eV": null, "reflectance_percent": {"450 nm": 49, "550 nm": 51, "633 nm": 53, "650 nm": 53}, "permittivity_at_633_nm": {"ε1": 1.7, "ε2": 20}, "interband_ε2": {"0.5 eV": 77, "0.75 eV": 56, "1 eV": 34, "1.25 eV": 26, "1.5 eV": 23, "2 eV": 20, "3 eV": 14, "5 eV": 11}, "colour_CIELAB": {"L*": 77, "a*": 1, "b*": 2, "C*": 2}, "sunlight_absorbed_by_an_opaque_piece_percent": 43, "daylight_through_a_10_nm_film_percent": 24, "width_of_hyperbolic_range_eV": 0.0, "absorption_of_a_small_sphere_in_water_um2_per_um3": {"400 to 700 nm": 14, "700 to 1350 nm": 5.6}, "mean_interband_ε2_from_800_to_2500_nm": 40}, "structure": {"cell": {"a": 9.787, "b": 11.806, "c": 5.979}, "sites": [["Pr", "8j", 0.2388, 0.3684, 0], ["Ni", "4a", 0, 0, 0.25], ["Ni", "8j", 0.1092, 0.6334, 0], ["Ge", "4b", 0.5, 0, 0.25], ["Ge", "8g", 0, 0.2379, 0.25], ["Ge", "8j", 0.1513, 0.1032, 0]], "relaxed_in": "r²SCAN", "starting_structure": "a calculated one from the Materials Project"}, "ground_state": {"method": "r²SCAN", "program": "our DFT code", "energy_above_hull_meV_per_atom": 12, "magnetic_order_without_4f_moments": "none"}, "notes_on_the_results": {"notes": ["The free electrons' plasma energy is 3.32 eV (2.5 along a, 3.8 along b and 3.5 along c). The plasmon is given for light polarised along b, where the crystal conducts best. That polarisation's ε₁ first rises through zero at 1.48 eV, but with an ε₂ of 21 that is too damped to count as a plasmon. The lowest zero that is sharp, or has little loss, is the plasmon at 16.13 eV.", "For light polarised along b, the ε₂ of the transitions between bands is already over 1 at 0.3 eV, the lowest energy that is looked at, so no onset is given. A clear window, in which it stays under 1 just above the plasmon, is looked for only where the plasmon lies under 5 eV.", "At 633 nm, depending on the polarisation, it reflects 52% along a, 52% along b and 54% along c, a contrast of 2 points.", "The absorption of a small sphere of it in water has no strong, clear peak between 0.5 and 5 eV, but rises to 48 μm² per μm³ by 5 eV. The sphere's plasmon needs ε₁ near −3.5 and a small ε₂.", "From 2.37 eV to 3.20 eV, ε₁ is negative for one polarisation and positive for another, and that is the widest of several such stretches. But to count as hyperbolic it has to be larger in size than ε₂ in both, and no such range is 0.05 eV wide. Within that stretch it comes nearest at 2.76 eV, where ε is 2.4 + 16i along a, 2.8 + 16i along b and −2.4 + 16i along c."]}, "run_times": {"this_property": ["Our DFT code, r²SCAN single point with independent-particle optics (20 atoms, 192 k-points, 96-point k-mesh for the optics, 300 bands, k·p interpolation between the k-points): 1.9 min on 16 vCPUs (AMD EPYC)."]}}